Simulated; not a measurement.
{"formula": "Hg2BeTe3", "space_group": "Cmc2_1", "property": "point defect", "of": {"defect": "interstitial H"}, "method": {"name": "r²SCAN+rVV10 supercell at one k-point, searched from several starting structures in PBEsol, corrected for its size, and set against HSE06's band edges", "program": "VASP 6.6.1, with our DFT code for the band edges and the permittivity, and pydefect 0.10.1 for the correction", "known_error": "Hydrogen's levels were 0.07 eV from measured ones on average in eight semiconductors; formation energies were 0.5 eV off for Schottky and Frenkel pairs, nearly all in halides, and a like calculation of neutral oxygen vacancies was 0.8 eV off."}, "notes": ["Charges from +1 to −1 were calculated, in a supercell of 48 atoms whose images lie 10.5 Å apart. There, at one mean-value k-point, away from Γ, VASP relaxed twelve defect structures with PBEsol, and then, with r²SCAN+rVV10, the best at each charge that the defect held. A relaxation stops, often at its first step in the second functional, once it is predicted to gain under 4 meV more in the first or 8 meV in the second, and that gain is counted. One that runs out of steps may have up to 50 meV left. The size correction (after Kumagai and Oba) uses a static permittivity of 15.8 to 15.9 by axis.", "H₂ is taken as no richer than at 1000 K and 1 bar, and all else is at 0 K.", "Only its likeliest places were calculated, so a lower one may have been missed. Only the nearest neighbours are listed, so longer bonds may be left out.", "The remaining notes are on the crystal's structure and ground state.", "Without spin–orbit coupling, a narrow gap in r²SCAN+rVV10 of a compound of Sb, Te, Hg or Tl can be too wide as well as too narrow.", "With spin–orbit coupling a gap in r²SCAN+rVV10 is usually too narrow, so it needn't be nearer the real one than the gap without."], "caution": "Some of these results are doubtful; see the notes after them.", "structure": {"cell": {"a": 13.102, "b": 7.596, "c": 7.195}, "sites": [["Hg", "8b", 0.1584, 0.1696, 0], ["Be", "4a", 0, 0.3459, 0.494], ["Te", "4a", 0, 0.3686, 0.8377], ["Te", "8b", 0.1506, 0.1866, 0.391]], "relaxed_in": "r²SCAN+rVV10", "starting_structure": "a calculated one from the Open Quantum Materials Database"}, "values": {"host_band_gap_eV": 1.22, "stable_charges": [1, -1], "transition_levels": [{"charges": "+1/-1", "above_valence_band_eV": 0.66, "below_conduction_band_eV": 0.56}], "formation_energy_with_fermi_level_at_valence_band_top_eV": {"+1": 1.22, "-1": 2.54}, "formation_energy_with_fermi_level_in_mid_gap_eV": 1.83, "growth_for_these_energies": {"favours_the_defect": "most", "chemical_potentials_from_elements_at_0_K_eV": {"H": -0.71}, "in_equilibrium_with": ["H₂ gas at 1000 K and 1 bar"]}}, "ground_state": {"method": "r²SCAN+rVV10", "program": "our DFT code", "energy_above_hull_meV_per_atom": 13, "magnetic_order": "none"}, "notes_on_the_results": {"notes": ["Aligned by the mean electrostatic potential, HSE06's valence-band top lies 0.22 eV below r²SCAN+rVV10's, and its conduction-band bottom 0.19 eV above r²SCAN+rVV10's, whose gap is 0.81 eV with the supercell's settings. These values leave out spin–orbit coupling, which narrows the ground state's gap by 0.25 eV. Unless it is said below, a deep level stays put while those edges move, so its depth changes by that edge's shift.", "The level (+1/−1) takes more than one electron at once (negative U), and there the charge 0 lies 0.47 eV higher with its electron self-trapped (and its self-interaction taken out).", "At a charge of +1, it has 1 Te at 1.70 Å, and one Hg atom has moved 0.8 Å away from it. At a charge of −1, it has 1 Be at 1.36 Å, and one Be atom has moved 1.3 Å towards it.", "These further numbers aren't settled. The distortion that traps the electron costs 0.50 eV, so that its light would peak at 0.63 eV.", "With the Fermi level at the valence-band top, the formation energy is 2.35 eV at a charge of 0. By these runs that charge is never stable."]}, "run_times": {"this_property": ["Our DFT code, r²SCAN single point, 2 runs (12 atoms): 13 s (36 k-points) and 36 s (120 k-points) on 4 vCPUs (AMD EPYC).", "Our DFT code, r²SCAN single point with band energies (12 atoms, 72 k-points, bands at 76 k-points): 22 s on 16 vCPUs (Intel Xeon).", "Our DFT code, r²SCAN single point with band energies, 2 runs (12 atoms, bands at 4 k-points): 16 s (64 k-points) and 22 s (72 k-points) on 4 vCPUs.", "Our DFT code, HSE06 single point with band energies (12 atoms, 48 k-points, bands at 1 k-point): 4.3 min on 16 vCPUs (AMD EPYC).", "Our DFT code, r²SCAN DFPT Γ-point phonons, permittivity and Born charges with their ground state (12 atoms, 72 k-points, further k-points of its own for the field's response): 1.9 min on 16 vCPUs (AMD EPYC).", "pydefect, finite-size charge corrections, 16 runs: 2 to 4 s each on 4 vCPUs, summing to 40 s.", "Its runs, timed or not, include those on the perfect crystal, and any on an element, but not those behind its hull of competing phases."]}}